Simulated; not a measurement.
{"material": "amorphous La₀.₈Zr₀.₂O₁.₆ on 4H-SiC", "family": "amorphous insulators on GaN and silicon carbide", "design": {"channel": "4H-SiC", "host": "La", "guest": "Zr", "share": 0.2, "nitrogen": 0}, "what": "one cell of amorphous La₀.₈Zr₀.₂O₁.₆", "formula": "La28Zr7O56", "method": "Quenched from the melt with the learned potential PET-MAD, which also gave the vibrations, and relaxed with its cell in r²SCAN (our DFT code). The gap with vibrations is from one snapshot, so its difference from the gap at rest is noisy. A gap is at Γ. It passes over one filled level for every 20 anions, and up to as many empty ones that are spread over fewer than ten atoms. The optical permittivity is from r²SCAN in VASP.", "check_against_measurements": {"summary": "Barriers for holes were compared with 18 photoemission values from three groups, mostly of simple oxides on GaN. A change of insulator within one group's values was 0.63 eV off, against 1.03 eV for predicting no change, but among the metal oxides alone it was hardly better than predicting no change. Barriers for electrons failed the same check (1.6 eV off, no better than no change), and oxynitrides, the interface's own dipole and the other properties are unchecked.", "properties": {"barrier for holes": {"bar": "missed, with an error in a change of 0.63 eV, where 0.5 was allowed and predicting no change gives 1.03", "least_change_taken_as_resolved": "0.65 eV"}}, "failed": {"barrier for electrons": "an error in a change of 1.63 eV, against a bar of 0.50 and 1.60 for predicting no change"}}, "known_limit": "Against 12 measured cases on GaN and SiC, ten of this method's conduction edges were within about 0.8 eV, as often high as low. MgO's was about 3 eV too low, and that of an oxide of Al and Ti 1.5 eV too high. So a change in the barrier for electrons between insulators was no better than predicting none.", "caveats": ["By our own rule, a cell is partly crystallised if its cations' strongest Bragg peak is over half a perfect crystal's. Glassy ones have 0.15 to 0.4 of it, and some lie between.", "The hybrid's gaps of these glasses can miss those of real films by about 2 eV either way. Silica's is 9.9 eV against a measured 8.9 (Afanas'ev and Stesmans, 2000), and MgO's barriers on GaN are 2.3 eV for holes and 0.1 for electrons, against a measured 1.2 and 2.8 (Supardan and colleagues, 2019)."], "quench_ps": 13.8, "partly_crystallised": false, "density_g_cm3": 6.08, "optical_permittivity_zz": 4.384, "gap_ev": {"r2scan": 3.848, "hse06": 4.859, "dielectric_dependent_pbe0": 5.414, "dielectric_dependent_pbe0_with_vibrations": 5.369}, "cations": {"La": {"anions_around": 6.75, "median_bond_angstrom": 2.472}, "Zr": {"anions_around": 5.571, "median_bond_angstrom": 2.087}}, "largest_force_left_ev_angstrom": 0.044, "structure_from_learned_potential": {"lattice_angstrom": [[11.364, 0.0, 0.0], [0.0, 11.364, 0.0], [0.0, 0.0, 11.364]], "sites_fractional": [["La", 0.7419, 0.3579, 0.62], ["O", 0.4616, 0.3592, 0.254], ["O", 0.6687, 0.2272, 0.1549], ["La", 0.4946, 0.8401, 0.6349], ["Zr", 0.0118, 0.8548, 0.9337], ["O", 0.5491, 0.5523, 0.3992], ["La", 0.971, 0.1789, 0.4295], ["O", 0.9713, 0.2908, 0.6251], ["O", 0.6342, 0.7717, 0.7931], ["O", 0.8599, 0.497, 0.7401], ["O", 0.7234, 0.0339, 0.8941], ["La", 0.6501, 0.3476, 0.3306], ["O", 0.4881, 0.0026, 0.7836], ["O", 0.5265, 0.2262, 0.9273], ["Zr", 0.4637, 0.5064, 0.562], ["La", 0.987, 0.5216, 0.5777], ["O", 0.4071, 0.7596, 0.0809], ["La", 0.788, 0.6716, 0.0857], ["La", 0.4345, 0.1876, 0.5379], ["O", 0.1109, 0.2042, 0.8092], ["O", 0.1595, 0.1717, 0.5285], ["La", 0.9349, 0.4784, 0.26], ["O", 0.4071, 0.4885, 0.7337], ["O", 0.1, 0.965, 0.0558], ["O", 0.389, 0.7738, 0.7969], ["O", 0.7281, 0.478, 0.1793], ["O", 0.82, 0.4723, 0.4412], ["La", 0.336, 0.3462, 0.922], ["La", 0.1724, 0.5881, 0.0796], ["La", 0.2413, 0.6381, 0.7532], ["La", 0.5051, 0.6021, 0.8646], ["Zr", 0.7138, 0.0467, 0.4708], ["O", 0.7106, 0.5724, 0.9162], ["O", 0.071, 0.0641, 0.2853], ["La", 0.9831, 0.4053, 0.8968], ["O", 0.7449, 0.2652, 0.8017], ["O", 0.9588, 0.5498, 0.0552], ["La", 0.681, 0.3619, 0.9986], ["La", 0.2529, 0.3643, 0.3318], ["La", 0.777, 0.0669, 0.1012], ["O", 0.1274, 0.4518, 0.735], ["O", 0.772, 0.2222, 0.4481], ["O", 0.1605, 0.7683, 0.2096], ["La", 0.456, 0.1597, 0.176], ["O", 0.633, 0.7218, 0.2221], ["O", 0.0917, 0.5213, 0.3972], ["O", 0.8451, 0.6945, 0.5908], ["O", 0.3133, 0.3876, 0.5284], ["La", 0.5375, 0.8869, 0.2832], ["La", 0.9194, 0.1325, 0.7747], ["O", 0.0479, 0.9569, 0.7909], ["O", 0.9147, 0.2177, 0.9918], ["O", 0.6247, 0.5679, 0.6499], ["O", 0.5574, 0.3509, 0.5319], ["O", 0.155, 0.7571, 0.949], ["O", 0.8822, 0.6857, 0.281], ["La", 0.2084, 0.684, 0.4092], ["Zr", 0.1695, 0.2898, 0.6622], ["La", 0.4852, 0.5624, 0.194], ["La", 0.2318, 0.0106, 0.4047], ["O", 0.3274, 0.2191, 0.7265], ["O", 0.3433, 0.9544, 0.2336], ["O", 0.3435, 0.9764, 0.5836], ["O", 0.1085, 0.6839, 0.6044], ["O", 0.6424, 0.869, 0.4749], ["O", 0.0843, 0.8603, 0.4389], ["O", 0.139, 0.3863, 0.0133], ["O", 0.2914, 0.5544, 0.2529], ["O", 0.5054, 0.457, 0.011], ["O", 0.0453, 0.3052, 0.2731], ["La", 0.722, 0.664, 0.4202], ["La", 0.9772, 0.8482, 0.6145], ["La", 0.5262, 0.8858, 0.9468], ["Zr", 0.2639, 0.872, 0.0948], ["O", 0.9083, 0.7509, 0.8245], ["O", 0.3355, 0.1778, 0.3535], ["O", 0.8136, 0.007, 0.3187], ["O", 0.3405, 0.9779, 0.9725], ["O", 0.8746, 0.0314, 0.5805], ["O", 0.6275, 0.1241, 0.6227], ["La", 0.9817, 0.8767, 0.2549], ["La", 0.273, 0.0262, 0.7868], ["O", 0.8801, 0.8627, 0.0606], ["La", 0.0989, 0.1821, 0.104], ["O", 0.3718, 0.6674, 0.5522], ["Zr", 0.612, 0.1322, 0.8055], ["Zr", 0.7688, 0.6541, 0.7558], ["O", 0.5905, 0.9848, 0.1189], ["O", 0.3005, 0.5526, 0.9347], ["O", 0.2935, 0.2256, 0.0857], ["O", 0.5647, 0.0864, 0.3769]]}, "structure_after_r2scan": {"lattice_angstrom": [[11.48, 0.114, 0.169], [0.114, 11.625, -0.181], [0.169, -0.181, 11.107]], "sites_fractional": [["La", 0.7475, 0.3484, 0.6195], ["O", 0.4629, 0.3568, 0.2653], ["O", 0.6669, 0.2319, 0.1501], ["La", 0.4987, 0.834, 0.6336], ["Zr", 0.0126, 0.8519, 0.9341], ["O", 0.5652, 0.5497, 0.3939], ["La", 0.9755, 0.1709, 0.4319], ["O", 0.9729, 0.2932, 0.6253], ["O", 0.6309, 0.7754, 0.8032], ["O", 0.8485, 0.4968, 0.7383], ["O", 0.7296, 0.0393, 0.8889], ["La", 0.6538, 0.3502, 0.3299], ["O", 0.4964, 0.0058, 0.7765], ["O", 0.5238, 0.2279, 0.9275], ["Zr", 0.4849, 0.5258, 0.5644], ["La", 0.9889, 0.5179, 0.5782], ["O", 0.412, 0.755, 0.0583], ["La", 0.7911, 0.6756, 0.0841], ["La", 0.4362, 0.1973, 0.5334], ["O", 0.1098, 0.2067, 0.8255], ["O", 0.1428, 0.1301, 0.5631], ["La", 0.9362, 0.469, 0.2535], ["O", 0.4106, 0.4995, 0.7294], ["O", 0.1017, 0.9556, 0.0561], ["O", 0.3805, 0.7775, 0.7877], ["O", 0.7287, 0.4779, 0.1777], ["O", 0.825, 0.471, 0.4408], ["La", 0.3336, 0.3476, 0.9234], ["La", 0.1645, 0.5887, 0.0825], ["La", 0.2392, 0.6346, 0.7501], ["La", 0.4919, 0.615, 0.8804], ["Zr", 0.7179, 0.0516, 0.4707], ["O", 0.6971, 0.5784, 0.9193], ["O", 0.0797, 0.0584, 0.2853], ["La", 0.9865, 0.4001, 0.8985], ["O", 0.7478, 0.2648, 0.8058], ["O", 0.9547, 0.5502, 0.0491], ["La", 0.6757, 0.3681, 0.9958], ["La", 0.251, 0.3614, 0.3183], ["La", 0.781, 0.0717, 0.1017], ["O", 0.1224, 0.4473, 0.7428], ["O", 0.7773, 0.2234, 0.4436], ["O", 0.1669, 0.7694, 0.2076], ["La", 0.4597, 0.1628, 0.1743], ["O", 0.6306, 0.7244, 0.2247], ["O", 0.0866, 0.5242, 0.3832], ["O", 0.8459, 0.6941, 0.5933], ["O", 0.2659, 0.3558, 0.5283], ["La", 0.5433, 0.8949, 0.2868], ["La", 0.9249, 0.1301, 0.7815], ["O", 0.0438, 0.9517, 0.7908], ["O", 0.9169, 0.2077, 0.0002], ["O", 0.6197, 0.6005, 0.6393], ["O", 0.5546, 0.3616, 0.5382], ["O", 0.1499, 0.7475, 0.943], ["O", 0.8849, 0.6852, 0.2774], ["La", 0.2028, 0.6822, 0.4074], ["Zr", 0.1651, 0.2817, 0.66], ["La", 0.488, 0.5637, 0.2008], ["La", 0.2345, 0.0046, 0.4084], ["O", 0.3255, 0.2178, 0.7269], ["O", 0.3488, 0.9413, 0.2304], ["O", 0.3592, 0.9736, 0.5746], ["O", 0.1039, 0.68, 0.6059], ["O", 0.6498, 0.879, 0.4738], ["O", 0.0836, 0.8595, 0.4426], ["O", 0.1329, 0.3875, 0.0284], ["O", 0.2948, 0.5543, 0.2504], ["O", 0.498, 0.4583, 0.0126], ["O", 0.0451, 0.296, 0.2754], ["La", 0.7303, 0.6646, 0.4173], ["La", 0.9703, 0.8471, 0.6156], ["La", 0.5294, 0.8989, 0.9439], ["Zr", 0.2688, 0.8656, 0.0876], ["O", 0.8987, 0.7487, 0.8346], ["O", 0.3304, 0.1721, 0.3558], ["O", 0.8227, 0.0136, 0.3165], ["O", 0.3356, 0.9804, 0.97], ["O", 0.8682, 0.0323, 0.5836], ["O", 0.6303, 0.1433, 0.6201], ["La", 0.9864, 0.8787, 0.2543], ["La", 0.276, 0.0275, 0.7749], ["O", 0.8814, 0.8643, 0.0663], ["La", 0.1039, 0.1745, 0.0984], ["O", 0.3709, 0.664, 0.538], ["Zr", 0.6159, 0.1342, 0.8039], ["Zr", 0.7663, 0.6574, 0.7609], ["O", 0.5966, 0.989, 0.1196], ["O", 0.2928, 0.5481, 0.9346], ["O", 0.294, 0.237, 0.0973], ["O", 0.5703, 0.0927, 0.3755]]}, "run_times": ["r²SCAN and HSE06 on the channel's crystal in our DFT code (8 atoms): 8 s on 16 vCPUs (Intel Xeon).", "melt, quench and vibrations of the glass with PET-MAD, 6 runs (91 atoms): 1,679 to 1,784 s each on 4 vCPUs (AMD EPYC).", "r²SCAN relaxation of the glass in our DFT code, 6 runs (91 atoms): 136 to 759 s each on 16 vCPUs (AMD EPYC, Intel Xeon).", "levels of the glass in our DFT code, once with HSE06 and twice with dielectric-dependent PBE0, 6 runs (91 atoms): 269 to 463 s each on 16 vCPUs (AMD EPYC, Intel Xeon).", "melt and quench of the insulator on the channel with PET-MAD, 10 runs (271 atoms): 779 to 1,864 s each on 16 vCPUs (AMD EPYC, Intel Xeon).", "r²SCAN relaxation of the stack in our DFT code, 10 runs (367 atoms): 236 to 747 s each on 16 vCPUs (AMD EPYC, Intel Xeon)."]}